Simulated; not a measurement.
{"formula": "Hg3GeSe2F6", "space_group": "P-3m1", "property": "band gap", "method": {"name": "HSE06, without phonons or spin–orbit coupling, but for the values that name the coupling", "program": "dft", "known_error": "In our tests on 150 semiconductors to which it gave 1 to 4 eV, HSE06 missed the measured gap by 0.3 eV on average, and was up to about 1 eV too narrow in ionic ones."}, "notes": ["HSE06's band edges were sought on its k-mesh, at points where the ground state's bands lie at or near their edges, and where its own levels pointed to a narrower gap. So a place that symmetry doesn't fix is usually taken from those bands, and is only rough.", "The change that spin–orbit coupling makes to the gap is from HSE06 made self-consistent with it.", "Coordinates of k are in the reciprocal axes of the conventional cell."], "caution": "The crystal's structure or ground state is in some doubt; see the notes after the results.", "values": {"band_gap_eV": 3.75, "gap_type": "indirect", "valence_top_at": "near k = (0.44, 0.11, 0)", "conduction_bottom_at": "Γ", "least_direct_gap_eV": 4.13, "least_direct_gap_at": "Γ", "band_gap_with_spin_orbit_eV": 3.79, "least_direct_gap_with_spin_orbit_eV": 4.15}, "structure": {"cell": {"a": 7.517, "c": 4.511}, "sites": [["Hg", "3e", 0.5, 0, 0], ["Ge", "1b", 0, 0, 0.5], ["Se", "2d", "1/3", "2/3", 0.2661], ["F", "6i", 0.1143, 0.8857, 0.2744]], "relaxed_in": "r²SCAN+rVV10", "starting_structure": "a calculated one, made by putting other elements into a structure from the Materials Project or the Crystallography Open Database and relaxing it with the learned potential PET-OMat"}, "ground_state": {"method": "r²SCAN+rVV10", "program": "dft", "energy_above_hull_meV_per_atom": 59, "band_gap_eV": 3.08, "band_gap_with_spin_orbit_eV": 3.1, "magnetic_order": "none"}, "notes_on_the_results": {"notes": ["The remaining notes are on the crystal's structure and ground state.", "The crystal lies 59 meV per atom above another structure of this formula, one from Alexandria in space group C2/m."]}, "run_times": {"this_property": ["HSE06 single point with band energies, 2 runs (12 atoms, 36 k-points): 15 s (bands at 5 k-points) and 24 s (bands at 1 k-point) on 16 vCPUs.", "HSE06+SOC single point with band energies (12 atoms, 36 k-points, bands at 1 k-point): 2.5 min on 32 vCPUs (Intel Xeon).", "Together these used 89 vCPU-minutes."]}}